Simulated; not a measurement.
{"film": "amorphous In–Ga–Zn oxide (In:Ga:Zn = 3:1:1)", "defect": "an oxygen vacancy", "method": "Plane-wave PAW DFT in VASP 6.6.1, with the potentials In_d, Ga_d_GW, Zn, O and H, at 450 eV, in a periodic amorphous cell of about 72 metal atoms, made self-consistent at the one k-point (¼, ¼, ¼). Each run begins with a rough one in PBEsol, which in a charged cell gives a BRMIX warning, as it starts from neutral atoms. Every run is a single point at a structure that r²SCAN relaxed in our DFT code, in a cell that a learned potential had quenched. A defect's structure is a minimum from a search about one site. It needn't be the lowest there, nor its charge the stable one. The cell has one defect for about 100 O, and a uniform background cancels any charge. Its O are matched to the perfect film's by the least movement, which also names any vacant site, and a distance from the defect is from the nearest of that site and its H. The O K edge is the absorption of X-rays by one O's 1s electron, in the dipole approximation, as the mean of three polarisations. The cell is made self-consistent, without spin, with a whole 1s electron or half of one taken from that O and from the cell, in the meta-GGA r²SCAN or LAK. With that density held, the empty levels are found at four special k-points. A line's energy is its level, plus the cost in total energy of the whole hole in the same functional, plus one constant for each method, which puts crystalline ZnO's highest peak at 537.6 eV, the median of seven published spectra, which span 1.1 eV. Lines are Gaussians, 1 eV wide at half height, and there are no vibrations or excitations of a second electron. Everything is for 528 to 548 eV. The edge is where the cross-section first reaches 0.25 Mb, the mean energy is weighted by it, and a peak is a maximum that stands out by 3% of the highest. An initial-state shift is the depth of r²SCAN's 1s level with no hole, less the mean in the perfect cell. For that, the levels of the half of the atoms that lie furthest from the defect are aligned with the perfect cell's. The O is the hydroxyl's, or at a vacancy the one within 4 Å whose level the vacancy changes most, up or down. It's compared with the O at the same site of the perfect film. A film's spectrum would be the mean over all its O. The initial-state shifts aren't corrected for the charged defect's periodic images or background. In, Ga and Zn count as bonded to O within 2.65, 2.35 and 2.5 Å, and to H within 2.45, 2.2 and 2.25, and H to O within 1.3.", "film's_making": "The film is modelled by 8 cubic, periodic and stoichiometric cells of 168 atoms, with no surface and no hydrogen of their own. A learned potential cooled each from a melt, at 10 K/ps from 1,900 to 700 K, at no pressure. r²SCAN relaxed the cells to zero pressure, though a cube keeps a shear stress of about 1 GPa, and aged them: it put a vacancy (neutral, and +2) or a proton at each O, or a hydride beside each metal atom, relaxed, undid that and relaxed again, and kept any form that was over 0.04 eV lower with no O–O or metal–metal bond. A wider search can still find lower ones. A sputtered or ALD film isn't made so, and its structure may differ.", "known_errors": "At three sites in r²SCAN with a whole hole, a 3×3×3 mesh in place of the four k-points changed the cross-section by 1% on average, and moved the edge and peaks by at most 0.1 eV, though a faint peak can come or go. No larger cell was tried, and no second code has repeated a spectrum.", "lab_check": "Six measured peaks of crystalline β-Ga₂O₃, In₂O₃ and Mg(OH)₂ were compared with our nearest ones. On the scale that we had fixed beforehand, from the highest peaks of ZnO and MgO, r²SCAN's with a whole hole were 1.0 eV off on average, or 30% of the peaks' spacing, which misses our bar of 15%. That matched different peaks of MgO, so after seeing the spectra we set the scale here on ZnO alone. On it the miss is 0.5 eV (15%) with a whole hole in either functional, which is no fresh test. Half a hole does as well on the oxides, but gives no separate first peak in the hydroxide. The heights weren't checked, and we found no measured spectrum of a film like these or of a defect.", "series": "O K edges: oxygen vacancies in amorphous In–Ga–Zn oxide (In:Ga:Zn = 3:1:1)", "cell": {"name": "cell 7, site 124", "atoms_with_no_defect": "In42 Ga14 Zn14 O98", "side_Å": 12.91, "film's_density_g/cm³": 6.27}, "charge": "+2", "metals_about_the_vacant_site_in_the_perfect_film": "In2Zn2", "atoms_within_4_Å_of_the_defect_or_described_below,_by_their_numbers_in_this_cell,_xyz_in_Å": "the vacant site: 0.00 0.00 0.00; O 94: 1.03 1.07 0.83; In 28: -0.69 -0.06 1.84; In 30: 1.10 1.40 -1.24; O 72: -2.09 -0.93 0.46; Zn 56: 1.19 -2.27 0.13; O 121: 0.44 -1.87 1.85; O 133: 0.01 0.37 -2.76; O 119: 0.06 -2.50 -1.43; O 89: -1.47 2.29 1.08; Zn 66: -2.61 -0.14 -1.33; Zn 68: 2.81 0.13 1.33; O 127: 3.02 -1.43 0.08; In 12: -1.89 -2.85 -0.52; O 70: -0.22 2.96 -1.79; O 124: 2.68 0.29 -2.24; In 23: 0.36 2.87 2.03; O 140: -2.70 1.72 -1.55; O 107: 0.42 1.28 3.38; Zn 67: -1.43 1.71 -3.11; Ga 49: 1.37 -0.53 -3.56; O 92: -2.62 -1.76 -2.29", "about_this_form": ["The film doesn't go back once this defect is undone, so its changes include a lasting rearrangement."], "O": "atom 94", "is": "the most changed O within 4 Å", "neighbours_(and_how_many_O_each_metal_has)": "Zn at 2.07 Å (4 O), In at 2.10 Å (5 O), In at 2.27 Å (4 O), In at 2.29 Å (6 O)", "from_the_defect_Å": 1.7, "in_the_perfect_film": "In at 2.07 Å (4 O), Zn at 2.08 Å (4 O), In at 2.16 Å (6 O), In at 2.21 Å (6 O)", "moved_from_there_Å": 1.15, "initial-state_shift_in_r²SCAN_eV": 0.92, "of_which_the_change_from_the_perfect_film_eV": 0.78, "absorption_in_the_perfect_film": {"cross-section_in_Mb_at_every_0.5_eV_from_528_eV": {"r²SCAN, whole hole": "0.00 0.00 0.00 0.00 0.01 0.04 0.11 0.21 0.40 0.64 0.84 0.94 1.06 1.00 0.71 0.55 0.50 0.55 0.64 0.67 0.66 0.65 0.63 0.61 0.61 0.56 0.52 0.47 0.41 0.41 0.40 0.39 0.40 0.39 0.37 0.35 0.33 0.33 0.33 0.35 0.37", "r²SCAN, half a hole": "0.00 0.00 0.00 0.01 0.03 0.08 0.15 0.26 0.44 0.65 0.78 0.95 1.18 1.11 0.85 0.65 0.63 0.73 0.78 0.75 0.73 0.73 0.76 0.80 0.78 0.73 0.67 0.56 0.52 0.49 0.45 0.46 0.46 0.46 0.43 0.39 0.38 0.38 0.39 0.40 0.42", "LAK, whole hole": "0.00 0.00 0.00 0.00 0.01 0.06 0.13 0.24 0.42 0.65 0.82 0.91 1.03 0.96 0.68 0.53 0.48 0.53 0.61 0.64 0.63 0.63 0.60 0.59 0.57 0.51 0.49 0.45 0.41 0.40 0.40 0.39 0.39 0.38 0.36 0.35 0.33 0.33 0.33 0.35 0.38"}, "peaks_in_eV_(and_Mb)": {"r²SCAN, whole hole": "534.2 (1.08), 537.5 (0.67)", "r²SCAN, half a hole": "534.1 (1.20), 537.0 (0.78), 539.6 (0.80)", "LAK, whole hole": "534.1 (1.05), 537.6 (0.64)"}, "edge_eV": {"r²SCAN, whole hole": 531.63, "r²SCAN, half a hole": 531.46, "LAK, whole hole": 531.55}, "mean_energy_eV": {"r²SCAN, whole hole": 538.45, "r²SCAN, half a hole": 538.57, "LAK, whole hole": 538.43}}, "absorption_with_the_defect": {"cross-section_in_Mb_at_every_0.5_eV_from_528_eV": {"r²SCAN, whole hole": "0.00 0.00 0.00 0.00 0.02 0.09 0.19 0.40 0.77 0.97 1.00 0.86 0.68 0.64 0.68 0.67 0.62 0.61 0.60 0.59 0.55 0.54 0.56 0.56 0.53 0.45 0.40 0.39 0.36 0.34 0.34 0.38 0.41 0.46 0.45 0.41 0.41 0.41 0.39 0.40 0.39", "r²SCAN, half a hole": "0.00 0.00 0.00 0.01 0.06 0.16 0.30 0.54 0.81 1.02 1.11 0.97 0.79 0.74 0.77 0.78 0.78 0.76 0.77 0.74 0.67 0.68 0.69 0.69 0.63 0.54 0.53 0.49 0.41 0.39 0.41 0.45 0.49 0.51 0.48 0.46 0.46 0.45 0.45 0.44 0.43", "LAK, whole hole": "0.00 0.00 0.00 0.00 0.04 0.12 0.21 0.48 0.83 0.93 0.92 0.80 0.65 0.64 0.68 0.66 0.60 0.58 0.57 0.55 0.52 0.51 0.53 0.54 0.51 0.44 0.40 0.38 0.36 0.34 0.35 0.38 0.42 0.45 0.45 0.41 0.39 0.39 0.38 0.39 0.38"}, "peaks_in_eV_(and_Mb)": {"r²SCAN, whole hole": "532.8 (1.00), 535.1 (0.68), 539.2 (0.57), 544.7 (0.46)", "r²SCAN, half a hole": "532.9 (1.11), 535.6 (0.79), 544.4 (0.51)", "LAK, whole hole": "532.6 (0.94), 535.1 (0.68), 539.3 (0.54), 544.7 (0.46)"}, "edge_eV": {"r²SCAN, whole hole": 531.21, "r²SCAN, half a hole": 530.84, "LAK, whole hole": 531.12}, "mean_energy_eV": {"r²SCAN, whole hole": 538.31, "r²SCAN, half a hole": 538.25, "LAK, whole hole": 538.26}}, "change_from_the_perfect_film_eV": {"edge": {"r²SCAN, whole hole": -0.42, "r²SCAN, half a hole": -0.62, "LAK, whole hole": -0.43}, "mean energy": {"r²SCAN, whole hole": -0.14, "r²SCAN, half a hole": -0.32, "LAK, whole hole": -0.17}}, "run_times": ["r²SCAN ground state, with core levels and field gradients, in VASP, 2 runs (167 to 168 atoms): 625 to 978 s each on 16 vCPUs (AMD EPYC, Intel Xeon).", "r²SCAN single point with a core hole, and its absorption at that density, in VASP, 2 runs (167 to 168 atoms): 2,649 to 2,727 s each on 16 vCPUs (AMD EPYC).", "r²SCAN single point with half a core hole, and its absorption at that density, in VASP, 2 runs (167 to 168 atoms): 2,427 to 3,308 s each on 16 vCPUs (AMD EPYC).", "LAK single point with a core hole, and its absorption at that density, in VASP, 2 runs (167 to 168 atoms): 1,634 to 2,312 s each on 16 vCPUs (AMD EPYC).", "LAK ground state, with core levels and field gradients, in VASP, 2 runs (167 to 168 atoms): 808 to 1,058 s each on 16 vCPUs (AMD EPYC, Intel Xeon)."]}